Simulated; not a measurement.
{"formula": "La2Pt4CuZn3", "space_group": "P-4m2", "property": "plasma frequency and Fermi velocity", "method": {"name": "r²SCAN", "program": "The DFT code and BoltzTraP2 26.3.1", "known_error": "In our tests on 28 metals, its plasma frequencies missed the measured ones by 13% in the median and were mostly too high, most of all in the magnets Fe and FeSn, at 1.7 and 2.6 times the measured."}, "notes": ["BoltzTraP2 interpolated the bands from 115 irreducible k-points. The sums over the Fermi surface are at 300 K, without spin–orbit coupling. The plasma frequency is Drude's, unscreened. All electrons are taken to have one mean free path λ, which isn't calculated. Correlations that make electrons heavier are left out."], "values": {"plasma_frequency_eV": 3.93, "rms_fermi_velocity_1e5_m_per_s": 5.22, "resistivity_times_mean_free_path_1e-16_ohm_m2": 17.8, "lowest_plasma_frequency_eV": 3.33, "highest_plasma_frequency_eV": 4.19, "resistivity_times_mean_free_path_along_best_axis_1e-16_ohm_m2": 15.8, "resistivity_times_mean_free_path_along_worst_axis_1e-16_ohm_m2": 24.0}, "structure": {"cell": {"a": 4.184, "c": 10.798}, "sites": [["La", "2g", 0, 0.5, 0.251], ["Pt", "1a", 0, 0, 0], ["Pt", "1b", 0.5, 0.5, 0], ["Pt", "2g", 0, 0.5, 0.638], ["Cu", "1c", 0.5, 0.5, 0.5], ["Zn", "1d", 0, 0, 0.5], ["Zn", "2g", 0, 0.5, 0.8694]], "relaxed_in": "r²SCAN", "starting_structure": "a calculated one from the Alexandria database"}, "ground_state": {"method": "r²SCAN", "program": "dft", "energy_above_hull_meV_per_atom": 40, "magnetic_order": "none"}, "notes_on_the_results": {"notes": ["The plasma frequency is 4.19 eV in the ab plane and 3.33 along c, with a root mean square of 3.93. On their own k-mesh, these sums have 0.41 states per eV and atom at the Fermi level.", "The resistivity times λ is 15.8 × 10⁻¹⁶ Ω m² in the ab plane and 24.0 along c, with a harmonic mean of 17.8."]}, "run_times": {"this_property": ["r²SCAN single point with band energies (10 atoms, 256 k-points, bands at 50 k-points): 29 s on 4 vCPUs (AMD EPYC).", "r²SCAN single point with band energies, 2 runs (10 atoms, 256 k-points): 14 s (bands at 115 k-points) and 31 s (bands at 320 k-points) on 16 vCPUs (AMD EPYC).", "BoltzTraP2, band interpolation and Boltzmann transport, 2 runs (10 atoms, 9 bands): 7 s (50 irreducible k-points) and 7 s (115 irreducible k-points) on 4 vCPUs (Intel Xeon).", "Together these used 15 vCPU-minutes."]}}